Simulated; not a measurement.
{"fragment": "chd", "formula": "C6H8", "covered_by": "CO*, 8 in the cell, or 7.9 a nm²", "abbreviations": {"chd": "1,3-cyclohexadiene, C6H8"}, "face": "Rh(111)", "about": "Part of a network of reactions for the thermal atomic layer deposition of Rh on itself. The slab was cut from the crystal at rev-vdW-DF2's lattice (a = 3.811 Å), and is 6.6 Å thick, with its lowest 50% of atoms held. In rev-vdW-DF2's tests of this slab with Cl, CO and an adatom, a finer k-mesh than the energies' moved an energy of adsorption by up to 0.01 eV (0.6%), a wider cell (where the site was the same) by 0.04 eV (2.1%), and more held layers by 0.06 eV (3.0%), where the percentages are of those energies' mean size. The clean slab has no moment in rev-vdW-DF2, but r²SCAN+rVV10 has a magnetic state that is 3 meV an atom lower, which isn't used.", "method": "Plane-wave PAW DFT in our DFT code. rev-vdW-DF2 made the structures and vibrations, from starts that learned potentials proposed, and r²SCAN+rVV10, optB88-vdW and RPBE are single points on those structures. optB88-vdW is close kin to rev-vdW-DF2, so their agreement shows little. RPBE has no dispersion, so it binds large fragments too weakly, to the slab and to each other. A star marks what is adsorbed. Energies are electronic, with no zero-point energy unless they say so. PET-MAD ran with D3 dispersion. The slab is Rh64, with its lowest 32 atoms held, in a cell of 1.01 nm² by 25 Å, with a dipole correction. Its k-mesh is 2×2 shifted for structures and 3×3 shifted for energies, which are extrapolated from a Gaussian smearing of 0.2 eV. Each energy had a search for lower electronic states. rev-vdW-DF2's also tested for a magnet, and the other methods have spin only where it found one. In a bond or a structure the slab's atoms are marked (s) and the layer's (l), and z is from the slab's highest atom under the layer alone. Atoms count as bonded within 1.22 times the sum of their covalent radii plus 0.1 Å, and hollows of different stacking aren't told apart. Wavenumbers are with the slab held still, so by the reduced mass the stretch of a bond to one of its atoms is too low, by up to about half where that atom is much the lighter. The layer is held still too, so the stretch of a heavy atom's bond to one of its light atoms can be several times too low. The layer's copies are spectators, and whatever the equation names is added to them. Every structure has that same count, which stay whole on the slab but are arranged anew, and its energy is taken against the layer alone, as its own search arranged it, which needn't be the lowest way. What is added can squeeze the spectators into the rest of a small cell, which can cost more than on a wide face at this coverage. Only a metal atom that is added, bare or in a complex, may bond to spectators, and not if one of its ligands is their like. Any other bond to one counts as another species, and so as another step. Whether such a layer would form, or last at a process's temperature, isn't tested here.", "the_layer_alone_in_rev-vdW-DF2": {"copies_by_their_bonds": {"C to 3 Rh": 8}}, "known_errors": ["Against 9 binding energies of H, O and small molecules on Ru, Rh and Ir, derived from measurements, the mean absolute error was 0.33 eV (29% of the mean size) in rev-vdW-DF2, 0.49 (43%) in r²SCAN+rVV10, 0.33 (29%) in optB88-vdW and 0.29 (25%) in RPBE. In rev-vdW-DF2, all of them were too strong. RPBE's error is mostly that of NH₃ and two alkanes, which it binds too weakly or not at all. In rev-vdW-DF2, 7 differences between them of over 0.2 eV (0.61 on average) were 25% off, and 100% had the right sign. So rev-vdW-DF2 missed our pass mark (0.2 eV and 25%, with differences under 50% off and 85% right in sign). Trends between faces are barely tested. No measured case had a halogen, a precursor or a large ligand, or was on Mo or a compound.", "That check is of clean faces. Among spectators only two values were checked, water's binding among O on Ru and CO's barrier to burning among O on Rh (with 0.44 of a layer, against the measured 0.5), and the mean absolute error was 0.18 eV (20% of the mean size) in rev-vdW-DF2, 0.33 (37%) in r²SCAN+rVV10, 0.18 (21%) in optB88-vdW and 0.27 (30%) in RPBE. These are too few for a pass.", "A lower arrangement may exist. A fragment that is no step's reactant has seldom had such a start.", "Of 161 random states and tops on covered faces, a search twice as long from another seed found one lower by over 0.1 eV for 29 (18%), by 1.12 eV at most, and only a higher one for 25. It found one for 1 of the 2 that had none.", "In 14 random cases with no spin in the narrower cells, VASP's r²SCAN+rVV10 gave the saddles' heights over their two ends within 0.008 eV of this program's on average (1.0% of their mean size), and 0.04 eV at worst."], "search": "The learned potential PET-MAD relaxed 72 starts, and then 32 changes to the lowest. Some were set aside, as it broke up (3 starts). Another learned potential relaxed the lowest again. DFT relaxed 4 of the proposed structures.", "reaction": "chd(g) → chd*", "its_energy_eV": {"covered": {"rev-vdW-DF2": -1.78, "r²SCAN+rVV10": -2.35, "optB88-vdW": -1.7, "RPBE": 0.95, "range": "3.30 eV, 195% of their mean size (0.65 eV without RPBE)", "signs": "differ, but only by RPBE's"}, "clean": {"rev-vdW-DF2": -2.4, "r²SCAN+rVV10": -2.81, "optB88-vdW": -2.3, "RPBE": -0.7}}, "rise_from_the_clean_face_eV": {"rev-vdW-DF2": 0.62, "r²SCAN+rVV10": 0.46, "optB88-vdW": 0.61, "RPBE": 1.65, "range": "1.19 eV, 143% of their mean size (0.16 eV without RPBE)", "signs": "agree"}, "in_rev-vdW-DF2": {"bonded": "C to 1 Rh (×4); H to 1 Rh", "bonded_on_the_clean_face": "C to 1 Rh (×4)", "bonds_to_the_slab_Å": {"C1–Rh(s)": [2.22], "C3–Rh(s)": [2.23], "C5–Rh(s)": [2.25], "H12–Rh(s)": [1.94], "C13–Rh(s)": [2.21]}, "own_bonds_Å": {"C1–C3": 1.46, "C3–C5": 1.42, "C5–C7": 1.5, "C7–C10": 1.52, "C10–H12": 1.15, "C1–C13": 1.42, "C10–C13": 1.5}, "bader_charge_e": 0.31, "bader_charges_e": {"C1": -0.08, "C3": -0.09, "C5": -0.07, "C7": 0.04, "C10": 0.01, "C13": -0.07}, "work_function_eV": {"the_layer_alone": 7.17, "with_it": 6.09}, "wavenumbers_cm-1": "129 145 178 193 249 299 360 407 518 535 550 697 831 847 852 885 904 917 958 973 1016 1062 1070 1148 1152 1183 1269 1310 1343 1379 1385 1405 1421 1449 2401 2879 2953 3054 3088 3096 3104 3146", "to_the_nearest_spectators_Å": ["H8–O(l) 2.17", "H6–O(l) 2.21", "H6–O(l) 2.23"], "structure_Å": "C1 0.00 0.00 2.13; H2 -0.48 0.95 2.39; C3 -0.83 -1.20 2.11; H4 -1.90 -1.08 2.31; C5 -0.24 -2.45 2.36; H6 -0.91 -3.26 2.65; C7 1.10 -2.48 3.05; H8 1.56 -3.48 3.03; H9 0.86 -2.29 4.11; C10 2.06 -1.42 2.56; H11 2.88 -1.24 3.28; H12 2.68 -1.84 1.69; C13 1.41 -0.11 2.21; H14 1.96 0.79 2.49; Rh(s) 0.84 0.09 0.08; Rh(s) -0.49 -2.19 0.14; Rh(s) 2.16 -2.19 -0.14; O(l) 2.30 -5.47 2.60; O(l) -0.62 -5.45 2.61; O(l) -3.07 -3.78 2.59"}, "run_times": ["a search for a fragment's layers with the learned potential PET-MAD (104 atoms): 1,546 s on 16 vCPUs (AMD EPYC).", "anneals by molecular dynamics, and relaxations with a learned potential, and not DFT (80 atoms): 103 s on one shared H100.", "relaxations with a learned potential, and not DFT, 2 runs (80 to 94 atoms): 1 to 3 s each on one shared H100.", "rev-vdW-DF2 relaxation of a slab in our DFT code, 8 runs (80 to 94 atoms): 43 to 221 s each on 16 vCPUs (AMD EPYC, Intel Xeon).", "rev-vdW-DF2 single point on a slab in our DFT code, with a search for lower electronic states, 3 runs (80 to 94 atoms): 28 to 695 s each on 16 vCPUs (AMD EPYC, Intel Xeon).", "a search for a fragment's poses with the learned potential PET-MAD (78 atoms): 771 s on 16 vCPUs (AMD EPYC).", "a search for a fragment's poses among spectators with the learned potential PET-MAD (94 atoms): 416 s on 16 vCPUs (Intel Xeon).", "r²SCAN+rVV10 single point on a slab in our DFT code, with a search for lower electronic states, 2 runs (80 to 94 atoms): 123 to 150 s each on 16 vCPUs (AMD EPYC).", "optB88-vdW single point on a slab in our DFT code, with a search for lower electronic states, 2 runs (80 to 94 atoms): 46 to 56 s each on 16 vCPUs (AMD EPYC).", "RPBE single point on a slab in our DFT code, with a search for lower electronic states, 2 runs (80 to 94 atoms): 36 to 54 s each on 16 vCPUs (AMD EPYC).", "rev-vdW-DF2 force constants of an adsorbate by finite differences in our DFT code, 3 runs (94 atoms): 386 to 553 s each on 16 vCPUs (AMD EPYC)."]}